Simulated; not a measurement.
{"subject": "Segregation of Sb in place of Si to the coincidence interface of Si-terminated NiSi2(111) with Ta-terminated WC-type TaN(0001)", "series": ["Guests in place of Si at the coincidence interface of Si-terminated NiSi2(111) with Ta-terminated WC-type TaN(0001), in which the guest changes", "Sb in place of Si at the interfaces of NiSi2 (fluorite), in which the other material or the faces that meet changes"], "method": "Plane-wave PAW r²SCAN, at a cutoff of 510 eV, with no spin–orbit coupling, zero-point energy or entropy. The periodic cell has 189 sites and one guest for every 0.88 nm² of the interface, 10.1 Å from its images. Its size is fixed, and its second interface, whose atoms are held, is 16.1 Å away across the NiSi2. The learned potential PET-MAD proposed forms at the interface from 48 starts. r²SCAN relaxed 6 of those forms, mostly the likeliest to be lowest. The perfect crystal, in a cell of 96 sites, was searched likewise. Throughout, the perfect crystal included, the guest replaces one Si atom. It may prefer another sort of site, which isn't compared here. A guest beside a vacancy wasn't tried, and a large one may lie lower there. Nor was it tried on the sites of the TaN or inside that, where it may lie lower. Relaxations ran to 0.015 eV/Å, looser than the program's default, on 4 k-points with a Gaussian smearing of 0.25 eV. Each energy is a single point on 24 k-points, at a smearing of 0.15 eV, with a search for lower electronic states, extrapolated to no smearing. In those the program solves a few k-points and interpolates to the rest, which isn't its default, and the search's trials take a coarser mesh. The other cells' meshes are about as dense. The other methods are such single points on r²SCAN's lowest structures, scaled to their own volume of NiSi2: PBEsol (480 eV, lengths × 1.0007) and RPBE (480 eV, lengths × 1.0174). Neighbours are an element's atoms up to 1.25 times as far as its nearest. A segregation energy is a form's energy less that of the guest's lowest form in the perfect crystal, so a negative one means that the interface binds it. Whether the guest would dissolve or precipitate isn't tested.", "known_errors": "In our tests on 6 cases at interfaces, twice the area moved the lowest segregation energy by 0.04 eV on average (8% of the mean size, and at most 0.11 eV), and the change in the work of separation by 0.07 eV on average (8% of the mean size, and at most 0.18 eV). Harder searches on other potentials found a form over 0.05 eV lower, in the bulk or at the interface, in none of 20 random cases, and on the faces in 4 of 20. None of those tests had a compound wire or SiO2. ", "lab_check": "Too few measurements could be compared to pass or fail our segregation energies at interfaces. Against the only one, a loosely measured enthalpy at Al's interface with Al₂O₃, r²SCAN bound the guest too weakly, by 57% of the measured size.", "clean_interface": {"method": "r²SCAN", "surface_cells_of_wire_and_partner": [7, 12], "angle_between_their_shortest_lattice_vectors_deg": 10.9, "wire_strain_percent": 0, "partner_principal_strains_percent": [-1.0, -1.0], "wire_thickness_A": 16.1, "partner_thickness_A": 10.9, "wire_atoms_in_a_full_layer": 21, "wire_atoms_added_at_the_interface": 0, "wires_outer_layers": [{"atoms": 21, "spacing_from_the_partners_first_layer_A": 2.84}], "pairs_across_the_interface": {"Ni-N": {"shortest_A": 4.12}, "Ni-Ta": {"shortest_A": 3.01, "within_3.53_A": {"pairs_per_nm2": 13.7, "mean_A": 3.1}}, "Si-N": {"shortest_A": 3.57}, "Si-Ta": {"shortest_A": 2.47, "within_3.37_A": {"pairs_per_nm2": 30.7, "mean_A": 2.84}}}, "a_layer_of_the_wire": "It has 3 planes, over which its values are means. The outermost plane is 2.12 Å from the partner's first layer.", "work_of_separation_J_m2": 3.55, "work_of_adhesion_against_a_perfect_face_J_m2": 3.55, "work_of_parting_one_layer_within_the_wire_J_m2": 2.13, "found_by": "learned potentials' searches over translations and the number of the wire's formula units, with the lowest forms relaxed in r²SCAN. The orientation and termination were chosen, and the interface was kept sharp."}, "in_the_perfect_crystal": [{"form": "in place of Si", "r²SCAN": {"site_without_the_guest": {"neighbours": "4 Ni at a mean 2.33 Å and 6 Si at a mean 2.69 Å", "Voronoi_volume_A3": 14.0}, "guest_to_neighbours_A": {"Ni": [2.46, 2.46, 2.46, 2.46], "Si": [2.79, 2.79, 2.79, 2.79, 2.79, 2.79]}, "guest_Voronoi_volume_A3": 16.0, "largest_move_of_the_host_A": 0.13, "guest_Bader_charge_e": 0.29}}], "at_the_interface": [{"form": "in place of Si, 1.0 Å from the plane", "such_places_per_nm2": 1.14, "r²SCAN": {"site_without_the_guest": {"neighbours": "3 Ni at a mean 2.36 Å, 3 Si at a mean 2.50 Å and 3 Ta at a mean 2.73 Å", "Voronoi_volume_A3": 14.2}, "guest_off_that_site_A": 0.33, "guest_to_neighbours_A": {"Ni": [2.54, 2.54, 2.54], "Si": [2.76, 2.76, 2.76], "Ta": [2.99, 2.99, 2.99]}, "guest_Voronoi_volume_A3": 17.8, "largest_move_of_the_host_A": 0.48, "guest_Bader_charge_e": -0.09, "segregation_energy_eV": -0.85}}, {"form": "in place of Si, 1.1 Å from the plane (the roomiest site)", "such_places_per_nm2": 1.14, "r²SCAN": {"site_without_the_guest": {"neighbours": "3 Ni at a mean 2.32 Å, 3 Ta at a mean 2.70 Å and 3 Si at a mean 2.75 Å", "Voronoi_volume_A3": 15.0}, "guest_to_neighbours_A": {"Ni": [2.44, 2.44, 2.44], "Ta": [2.77, 2.77, 2.77], "Si": [2.86, 2.86, 2.86, 3.45, 3.45, 3.46]}, "guest_Voronoi_volume_A3": 16.6, "largest_move_of_the_host_A": 0.13, "guest_Bader_charge_e": -0.18, "segregation_energy_eV": -0.61}}, {"form": "in place of Si, 2.6 Å from the plane", "such_places_per_nm2": 3.41, "r²SCAN": {"site_without_the_guest": {"neighbours": "4 Ni at a mean 2.35 Å and 6 Si at a mean 2.70 Å", "Voronoi_volume_A3": 14.0}, "guest_off_that_site_A": 0.34, "guest_to_neighbours_A": {"Ni": [2.48, 2.5, 2.55, 2.58], "Si": [2.74, 2.77, 2.88, 2.92, 2.98, 3.04]}, "guest_Voronoi_volume_A3": 17.2, "largest_move_of_the_host_A": 0.57, "guest_Bader_charge_e": 0.28, "segregation_energy_eV": -0.6}}, {"form": "in place of Si, 1.0 Å from the plane", "such_places_per_nm2": 3.41, "r²SCAN": {"site_without_the_guest": {"neighbours": "3 Ni at a mean 2.32 Å, 2 Ta at a mean 2.60 Å and 3 Si at a mean 2.69 Å", "Voronoi_volume_A3": 14.4}, "guest_to_neighbours_A": {"Ni": [2.43, 2.47, 2.47], "Ta": [2.63, 2.76, 3.23, 3.25], "Si": [2.73, 2.82, 2.91]}, "guest_Voronoi_volume_A3": 16.3, "largest_move_of_the_host_A": 0.2, "guest_Bader_charge_e": -0.26, "segregation_energy_eV": -0.46}}, {"form": "in place of Si, 2.7 Å from the plane (the tightest site)", "such_places_per_nm2": 3.41, "r²SCAN": {"site_without_the_guest": {"neighbours": "4 Ni at a mean 2.32 Å and 6 Si at a mean 2.66 Å", "Voronoi_volume_A3": 13.6}, "guest_off_that_site_A": 0.52, "guest_to_neighbours_A": {"Ni": [2.44, 2.52, 2.59, 2.68], "Si": [2.62, 2.72, 2.98, 3.02, 3.07, 3.13]}, "guest_Voronoi_volume_A3": 17.9, "largest_move_of_the_host_A": 1.15, "guest_Bader_charge_e": 0.31, "segregation_energy_eV": -0.33}}, {"form": "in place of Si, 1.1 Å from the plane", "such_places_per_nm2": 3.41, "r²SCAN": {"site_without_the_guest": {"neighbours": "3 Ni at a mean 2.37 Å, 2 Ta at a mean 2.65 Å and 3 Si at a mean 2.56 Å", "Voronoi_volume_A3": 14.6}, "guest_off_that_site_A": 0.34, "guest_to_neighbours_A": {"Ni": [2.4, 2.5, 2.69], "Si": [2.64, 2.7, 2.97], "Ta": [2.65, 2.99, 3.08]}, "guest_Voronoi_volume_A3": 17.0, "largest_move_of_the_host_A": 0.8, "guest_Bader_charge_e": -0.17, "segregation_energy_eV": -0.09}}], "lowest_form": {"segregation_energy_eV": {"r²SCAN": -0.85, "PBEsol": -0.8, "RPBE": -0.85}, "agreement": "The methods agree on the sign. In r²SCAN, PBEsol and RPBE the interface binds the guest. They span 0.05 eV, or 6% of the largest."}, "cohesion": {"method": "The cell is parted between its two materials by 13 Å of vacuum, with a dipole correction, and relaxed. The change in the work of separation is the guest's energy on the faces less that in its lowest form at the interface (Rice and Wang's measure), so a positive one strengthens it and a negative one embrittles it. This is ideal brittle parting, with no plasticity, and it matters only as far as the guest gathers there. r²SCAN relaxed 4 forms on the faces, all but one from the potential. The two materials stay joined at the cell's second interface.", "lab_check": "This sort missed its lab check, of the sign of a guest's effect on adhesion. With the guest in the lowest form that counted on either face, r²SCAN (in some cases r²SCAN+rVV10) had the right sign in 12 of 13 cases where it lowers a measured adhesion, and in 6 of 11 where it raises one (3 of 11 before we found values on oxides' faces unsound, and stopped counting them). With the guest kept on the wire's face those were 9 of 13 and 9 of 11. Most of the measurements are loose, and a bare face can be far more reactive than a real one.", "doubts": ["Some of these results are doubtful; see the notes after them."], "with_the_guest_on_the_face_of_the_wire": {"form": "in place of Si, 0.6 Å beyond the outermost plane of the face of NiSi2", "r²SCAN": {"site_without_the_guest": {"neighbours": "3 Ni at a mean 2.31 Å and 3 Si at a mean 2.62 Å"}, "guest_off_that_site_A": 0.57, "guest_to_neighbours_A": {"Ni": [2.58, 2.59, 2.59], "Si": [2.94, 2.96, 2.96]}, "largest_move_of_the_host_A": 0.04, "guest_Bader_charge_e": 0.3, "change_in_work_function_eV": -0.1, "segregation_energy_eV": -2.53}, "change_in_work_of_separation_eV_per_guest": {"r²SCAN": -1.68, "PBEsol": -1.43, "RPBE": -1.24}, "at_this_coverage": {"r²SCAN": {"J_m2": -0.31, "percent_of_the_clean_work": -8.6}}, "agreement": "The methods agree on the sign. In r²SCAN, PBEsol and RPBE it lowers the work of this parting, which isn't the easiest. They span 0.44 eV, or 26% of the largest."}, "with_the_guest_on_the_face_of_the_other_material": {"form": "2.2 Å beyond the outermost plane of the face of TaN, with one Si site left empty on the other face", "r²SCAN": {"site_without_the_guest": {"neighbours": "3 Ni at a mean 2.31 Å and 3 Si at a mean 2.61 Å"}, "guest_to_neighbours_A": {"Ta": [2.82, 2.83, 2.83], "N": [3.67]}, "largest_move_of_the_host_A": 0.09, "guest_Bader_charge_e": -0.63, "change_in_work_function_eV": -0.03, "segregation_energy_eV": -3.74}, "change_in_work_of_separation_eV_per_guest": {"r²SCAN": -2.9, "PBEsol": -2.39}, "at_this_coverage": {"r²SCAN": {"J_m2": -0.53, "percent_of_the_clean_work": -14.9}}}, "notes_on_the_results": {"doubts": ["In r²SCAN, on the faces, the cell without the guest is magnetic, which may be an artefact.", "The clean NiSi2 parts more easily within itself, so this isn't where the joint would break, and its own atoms may also gain by staying on the other face."]}}, "structure": {"about": "The lowest form at the interface, relaxed in r²SCAN, in Å, from the guest outwards. The interface is normal to z.", "cell": [[9.52, 3.298, 0.0], [-7.616, 6.596, 0.0], [0.0, 0.0, 26.968]], "atoms": "Sb 0.00 0.00 0.00; Ni 2.16 -1.26 -0.46; Ni 0.01 2.50 -0.46; Ni -2.17 -1.25 -0.46; Si 0.61 -2.65 0.45; Si 1.99 1.86 0.45; Si -2.60 0.79 0.45; Ta -1.21 1.16 2.47; Ta 1.61 0.47 2.47; Ta -0.40 -1.63 2.47; Si -1.86 -1.11 -2.77; Si -0.04 2.17 -2.77; Si 1.90 -1.05 -2.77; Ni 0.00 0.00 -3.69; N 0.00 0.00 3.93; Si 3.84 0.01 -1.26; Si -1.91 -3.34 -1.25; Si -1.94 3.32 -1.25; Si 1.89 3.35 -1.49; Si 1.96 -3.31 -1.49; Si -3.85 -0.04 -1.49; Ta 2.49 -2.20 2.44; Ta -3.15 -1.06 2.44; Ta 0.66 3.26 2.44; Ni 0.08 -4.41 -0.76; Ni 3.77 2.28 -0.76; Ni -3.86 2.13 -0.76; Si 3.88 -2.45 0.31; Si 0.17 4.59 0.31; Si -4.07 -2.14 0.31; N 0.92 -2.77 3.87; N 1.94 2.18 3.87; N -2.86 0.59 3.87; N -1.92 -2.20 3.92; N 2.87 -0.57 3.92; N -0.94 2.77 3.92; Si -0.04 -2.18 -4.41; Si 1.90 1.06 -4.41; Si -1.87 1.12 -4.41; Ta -4.12 1.70 2.34; Ta 4.44 -0.05 2.42; Si 0.02 -4.38 -2.99; Si -3.81 2.18 -2.99; Si 3.79 2.21 -2.99; Ni -1.94 -3.34 -3.64; Ni 3.87 -0.01 -3.64; Ni -1.92 3.36 -3.64; Ni 1.91 -3.26 -3.76; Ni 1.87 3.28 -3.76; Ni -3.78 -0.02 -3.76; Ta -0.32 -1.65 5.32; Ta 1.60 0.55 5.32; Ta -1.27 1.11 5.32; Ni 5.71 -1.10 -0.20; Si -5.71 1.10 0.19; Si 0.00 0.00 -5.97; Si -3.77 -2.20 -4.44; Si 3.80 -2.16 -4.44; Si -0.02 4.37 -4.44; Ta 2.54 -2.21 5.32; Ta -3.18 -1.09 5.32; Ta 0.64 3.30 5.32; N 3.82 -3.27 3.86; N 4.77 1.63 3.86; Si 5.71 -1.10 -2.65; Ta -5.99 -0.58 2.34; Ta 5.44 -2.72 2.42; N 0.00 0.00 6.74; Ta -4.13 1.66 5.29; Ta 4.45 0.00 5.33; N -5.71 1.10 3.81; N 5.71 -1.10 3.89; Si -1.93 -3.32 -5.96; Si 3.84 -0.01 -5.96; Si -1.91 3.33 -5.96; Si 1.88 -3.28 -6.02; Si 1.90 3.27 -6.02; Si -3.78 0.01 -6.02; Ni 1.93 1.06 -6.77; Ni -0.05 -2.20 -6.77; Ni -1.88 1.15 -6.77; Si -5.71 1.10 -4.45; N 0.95 -2.76 6.75; N 1.92 2.21 6.75; N -2.87 0.56 6.75; N -1.92 -2.20 6.76; N 2.87 -0.56 6.76; N -0.95 2.76 6.76; Ta 7.26 -0.52 2.42; Ta -7.03 2.18 2.34; Si 1.87 -1.12 -7.57; Si 0.04 2.18 -7.57; Si -1.90 -1.05 -7.57; Ta -6.02 -0.55 5.29; Ta 5.39 -2.74 5.33; Ni 3.78 -2.19 -6.78; Ni -3.79 -2.18 -6.79; Ni 0.01 4.37 -6.79; Ta -0.33 -1.66 8.17; Ta 1.60 0.55 8.17; Ta -1.27 1.11 8.17; N -0.95 -4.94 6.77; N 4.75 1.65 6.77; N -3.80 3.29 6.77; Si 3.81 2.21 -7.53; Si 0.01 -4.40 -7.53; Si -3.82 2.20 -7.53; Ta 2.54 -2.21 8.21; Ta -3.19 -1.10 8.21; Ta 0.64 3.31 8.21; Ni -5.71 1.10 -6.74; N -5.71 1.10 6.75; N 5.71 -1.10 6.78; Ta -6.99 2.19 5.29; Ta 7.30 -0.55 5.33; Ta -4.13 1.65 8.22; Ta 4.45 -0.01 8.24; Si 1.92 1.08 -9.10; Si -0.03 -2.20 -9.10; Si -1.89 1.12 -9.10; Si 5.71 -1.10 -7.46; N 0.00 0.00 9.52; N 8.54 -1.65 3.86; N 0.94 -2.76 9.61; N -2.86 0.57 9.61; N 1.92 2.20 9.61; N 2.86 -0.58 9.62; N -1.93 -2.18 9.62; N -0.92 2.77 9.62; Si 3.78 -2.20 -9.09; Si -3.80 -2.17 -9.09; Si 0.02 4.37 -9.09; Ni 1.85 -1.12 -9.92; Ni 0.04 2.17 -9.92; Ni -1.90 -1.04 -9.92; Ta -6.02 -0.55 8.22; Ta 5.40 -2.74 8.24; Si -5.71 1.10 -9.06; Ni 3.81 2.23 -9.85; Ni -3.84 2.18 -9.85; Ni 0.03 -4.41 -9.85; Si 0.00 0.00 -10.85; N -0.96 -4.93 9.67; N 4.74 1.64 9.67; N -3.79 3.29 9.67; Ta -6.98 2.19 8.22; Ta 7.29 -0.55 8.24; Ta -0.34 -1.58 10.99; Ta 1.54 0.50 10.99; Ta -1.20 1.09 10.99; Si 3.82 -0.01 -10.52; Si -1.92 -3.31 -10.52; Si -1.91 3.32 -10.52; N -5.71 1.10 9.69; Ni 5.71 -1.10 -9.70; N 5.71 -1.10 9.72; Si 1.90 -3.30 -10.71; Si -3.81 0.01 -10.71; Si 1.91 3.30 -10.71; Ta 2.54 -2.26 11.08; Ta -3.23 -1.07 11.08; Ta 0.69 3.33 11.08; Ta 0.65 -4.34 11.17; Ta 3.43 2.73 11.17; Ta -4.08 1.61 11.17; Ta -2.23 -3.76 11.21; Ta 4.37 -0.05 11.21; Ta -2.14 3.81 11.21; Si 1.88 -1.10 -12.30; Si -1.90 -1.08 -12.30; Si 0.01 2.18 -12.30; Si 0.01 -4.42 -12.18; Si -3.84 2.20 -12.18; Si 3.82 2.22 -12.18; Ni -1.91 -3.36 -12.74; Ni 3.87 0.03 -12.74; Ni -1.96 3.34 -12.74; Si 5.71 -1.10 -12.01; Ni 0.00 0.00 -13.34; Si -0.05 -2.40 13.28; Si 2.10 1.16 13.28; Si -2.05 1.24 13.28; Ni 1.94 -3.32 -13.06; Ni -3.84 -0.02 -13.06; Ni 1.90 3.34 -13.06; Si 3.93 -2.06 13.25; Si -3.75 -2.37 13.25; Si -0.18 4.44 13.25; Si -5.71 1.10 13.24"}, "run_times": ["relaxations with the learned potential PET-MAD, which propose the guest's sites, 3 runs (96 to 189 atoms): 75 to 454 s each on 16 vCPUs (AMD EPYC).", "r²SCAN relaxation, 13 runs (96 to 189 atoms): 94 to 3,280 s each on 8 vCPUs (AMD EPYC, AMD EPYC 9755, Intel Xeon).", "r²SCAN single point, with a search for lower electronic states, in the DFT code, 2 runs (96 atoms): 442 to 583 s each on 8 vCPUs (AMD EPYC, Intel Xeon).", "PBEsol stresses of the perfect crystal, for its lattice, in the DFT code (3 atoms): 6 s on 16 vCPUs (AMD EPYC).", "PBEsol single point, with a search for lower electronic states, in the DFT code, 2 runs (96 atoms): 231 to 761 s each on 8 vCPUs (AMD EPYC, Intel Xeon).", "RPBE stresses of the perfect crystal, for its lattice, in the DFT code (3 atoms): 6 s on 16 vCPUs (AMD EPYC).", "RPBE single point, with a search for lower electronic states, in the DFT code, 2 runs (96 atoms): 277 to 297 s each on 8 vCPUs (AMD EPYC, Intel Xeon).", "r²SCAN single point, with a search for lower electronic states, in the DFT code, 7 runs (189 atoms): 1,330 to 1,948 s each on 16 vCPUs (AMD EPYC, Intel Xeon).", "PBEsol single point, with a search for lower electronic states, in the DFT code, 4 runs (189 atoms): 37 to 53 s each on one H100.", "PBEsol single point, with a search for lower electronic states, in the DFT code (189 atoms): 946 s on 16 vCPUs (AMD EPYC).", "RPBE single point, with a search for lower electronic states, in the DFT code, 4 runs (189 atoms): 44 to 56 s each on one H100.", "RPBE single point, with a search for lower electronic states, in the DFT code (189 atoms): 901 s on 16 vCPUs (AMD EPYC).", "r²SCAN relaxation (189 atoms): 541 s on 16 vCPUs (AMD EPYC).", "r²SCAN relaxation, 5 runs (189 atoms): 19 to 28 s each on one H100.", "r²SCAN single point, with a search for lower electronic states, in the DFT code (189 atoms): 302 s on one H200.", "r²SCAN single point, with a search for lower electronic states, in the DFT code, 3 runs (189 atoms): 140 to 280 s each on one H100.", "PBEsol single point, with a search for lower electronic states, in the DFT code (189 atoms): 49 s on one H200.", "RPBE single point, with a search for lower electronic states, in the DFT code (189 atoms): 52 s on one H200."]}